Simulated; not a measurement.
{"formula": "RaSr2Mn2Si4O14", "space_group": "C2", "property": "Bader charges", "method": {"name": "r²SCAN+U (U = 1.7 eV on Mn), with Bader's analysis of the density", "program": "our DFT code", "known_error": "In our tests on over 100 crystals, our DFT code's and VASP's mean charges of an element differed by 0.01 e in the median, and by about 0.3 e at most, in perchlorates, where our DFT code's match a calculation with all the electrons."}, "notes": ["Sites are numbered by element in the order of the structure's list, and are given only where an element's atoms differ by 0.05 e or more.", "A Bader charge is not an oxidation state: in a salt it's usually smaller, and in an alloy it also counts how the atoms share the space.", "Our own script averages the atoms' charges, and gives any maximum of the density on a bond between two like atoms of a non-metal or metalloid to those atoms.", "The values leave out spin–orbit coupling.", "The remaining notes are on the crystal's structure and ground state.", "Nearly all the compounds of Ra from which the hull is built are copies of like elements' compounds, so a missing competing phase is likelier than usual.", "In our tests on oxides, the gap in r²SCAN with a U missed measured ones by 0.5 eV on average, and was about as often too wide as too narrow.", "r²SCAN+U can choose the wrong magnetic order, or give one to a crystal that really has none."], "caution": "The crystal's structure or ground state is in some doubt; see the notes after the results.", "structure": {"cell": {"a": 14.767, "b": 7.817, "c": 5.181, "beta": 93.19}, "sites": [["Ra", "2a", 0, -0.0007, 0], ["Sr", "4c", 0.2032, 0.3218, 0.9811], ["Mn", "2a", 0, 0.5256, 0], ["Mn", "2b", 0, 0.3348, 0.5], ["Si", "4c", 0.1312, 0.6492, 0.4616], ["Si", "4c", 0.1756, 0.0272, 0.5116], ["O", "4c", 0.0593, 0.35, 0.1927], ["O", "4c", 0.0631, 0.6985, 0.2202], ["O", "4c", 0.0987, 0.1452, 0.6274], ["O", "4c", 0.0986, 0.5116, 0.6685], ["O", "4c", 0.1621, 0.8279, 0.6192], ["O", "4c", 0.1872, 0.0319, 0.2078], ["O", "4c", 0.2268, 0.5836, 0.3306]], "relaxed_in": "r²SCAN+U (U = 1.7 eV on Mn)", "starting_structure": "a guess, made by putting other elements into another crystal's structure, with its cell estimated from like compounds, by learned potentials and a fit to DFT's volumes"}, "values": {"mean_charges_e": {"Ra": 1.69, "Sr": 1.67, "Mn": 1.85, "Si": 3.31, "O": -1.57}, "charges_of_unlike_sites_e": {"O1": -1.22, "O2": -1.56, "O3": -1.6, "O4": -1.58, "O5": -1.7, "O6": -1.63, "O7": -1.7}, "mean_basin_volumes_Å3": {"Ra": 26.6, "Sr": 16.8, "Mn": 8.1, "Si": 2.8, "O": 15.1}}, "ground_state": {"method": "r²SCAN+U", "program": "our DFT code", "energy_above_hull_meV_per_atom": 0, "magnetic_order": "ferromagnetic", "kind_of_order_is_decided_in_this_method": false}, "notes_on_the_results": {"notes": ["The remaining notes are on the crystal's structure and ground state.", "The magnetic order is undecided, since the lowest states are too close to rank with confidence."]}, "run_times": {"this_property": ["Our DFT code, r²SCAN+U single point with Bader charges (23 atoms, 240 k-points, spin-polarised): 2.7 min on 16 vCPUs (Intel Xeon)."]}}